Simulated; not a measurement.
{"formula": "BiIrTe", "space_group": "P2_13", "property": "Seebeck coefficient against doping and temperature", "of": {"carriers": "electrons"}, "method": {"name": "Boltzmann equation at a constant relaxation time, on r²SCAN's bands with spin–orbit coupling", "program": "The DFT code and BoltzTraP2 26.3.1", "known_error": "In our tests on 18 doped crystals with gaps under 1 eV in r²SCAN, it missed 76 measured coefficients by 24 μV/K in the median, and nine in ten by under 100."}, "notes": ["BoltzTraP2 interpolated the bands from 279 k-points that symmetry leaves distinct, and misses further points near the edges by about 3 meV.", "Each mass is that of one parabolic band with as many electrons and the same conductivity or Seebeck coefficient. Those are of the electrons alone, and count the undoped crystal's own among them.", "While one sign of carrier conducts, the coefficient depends on how the relaxation time changes with energy, and not on its length. The second set of values has scattering in proportion to the density of states, which in doped crystals missed measurements by more, nearly always falling short, and sometimes had the wrong sign.", "Doping only moves the Fermi level in the static crystal's bands, which is crude at 10²¹ per cm³. Phonon drag and polarons are left out, and whether the crystal can be so doped or so heated isn't calculated.", "The remaining notes are on the crystal's structure and ground state.", "With spin–orbit coupling a gap in r²SCAN is usually too narrow, so it needn't be nearer the real one than the gap without."], "caution": "Some of these results are doubtful; see the notes after them.", "structure": {"cell": {"a": 6.568}, "sites": [["Bi", "4a", 0.3688, 0.3688, 0.3688], ["Ir", "4a", 0.0067, 0.0067, 0.0067], ["Te", "4a", 0.6254, 0.6254, 0.6254]], "relaxed_in": "r²SCAN", "starting_structure": "a calculated one from the Alexandria database"}, "values": {"net_doping_per_cm3": [1e+18, 1e+19, 1e+20, 1e+21], "seebeck_coefficient_microvolt_per_K": {"300 K": [-514, -323, -172, -75], "600 K": [-361, -467, -286, -133], "900 K": [-7, -227, -342, -173]}, "seebeck_coefficient_with_scattering_by_density_of_states_microvolt_per_K": {"300 K": [-402, -209, -49, -34], "600 K": [-253, -333, -157, -65], "900 K": [76, -101, -225, -101]}, "conductivity_over_relaxation_time_1e18_per_ohm_m_s": {"300 K": [0.065, 0.64, 5.3, 38], "600 K": [0.071, 0.46, 4.4, 37], "900 K": [0.68, 0.76, 3.9, 35]}, "undoped_seebeck_coefficient_microvolt_per_K": {"300 K": 142, "600 K": 89, "900 K": 21}, "undoped_seebeck_coefficient_with_scattering_by_density_of_states_microvolt_per_K": {"300 K": -43, "600 K": 124, "900 K": 97}, "undoped_conductivity_over_relaxation_time_1e18_per_ohm_m_s": {"300 K": 8.4e-05, "600 K": 0.059, "900 K": 0.68}, "undoped_carriers_of_each_sign_per_cm3": {"300 K": 560000000000000.0, "600 K": 5.3e+17, "900 K": 7.8e+18}, "fermi_level_above_the_conduction_band_bottom_eV": {"300 K": [-0.08, -0.02, 0.06, 0.18], "600 K": [-0.24, -0.13, 0.0, 0.16], "900 K": [-0.28, -0.24, -0.08, 0.13]}, "conductivity_mass_in_electron_masses": {"300 K": [0.43, 0.44, 0.53, 0.73], "600 K": [0.61, 0.62, 0.65, 0.76], "900 K": [0.72, 0.72, 0.73, 0.81]}, "seebeck_mass_in_electron_masses": {"300 K": [1.2, 1.2, 1.6, 2.6], "600 K": [2.0, 2.0, 2.1, 2.6], "900 K": [2.3, 2.3, 2.3, 2.5]}, "highest_power_factor_over_relaxation_time_1e10_W_per_m_K2_s": {"300 K": 22, "600 K": 65, "900 K": 100}, "doping_at_that_power_factor_per_cm3": {"300 K": 8e+20, "600 K": 1e+21, "900 K": 1e+21}, "seebeck_coefficient_at_that_power_factor_microvolt_per_K": {"300 K": -82, "600 K": -133, "900 K": -173}, "with_a_coefficient_of_at_least_100_microvolt_per_K": {"highest_power_factor_over_relaxation_time_1e10_W_per_m_K2_s": {"300 K": 22}, "doping_at_that_power_factor_per_cm3": {"300 K": 5e+20}, "seebeck_coefficient_at_that_power_factor_microvolt_per_K": {"300 K": -100}}, "gap_of_these_bands_eV": 0.56}, "ground_state": {"method": "r²SCAN", "program": "dft", "energy_above_hull_meV_per_atom": 0, "magnetic_order": "none"}, "notes_on_the_results": {"notes": ["The undoped crystal's own electrons and holes change the coefficient by 10 μV/K or more up to 10¹⁸ per cm³ at 600 K and up to 10¹⁹ at 900 K, and the second set's often at heavier doping and lower temperature too. Those values hang on the gap, and on giving electrons and holes the same relaxation time. r²SCAN usually makes a gap too narrow. HSE06 gives these bands a gap of 0.86 eV.", "The bands have a gap of 0.56 eV, against a gap of 0.66 eV without spin–orbit coupling.", "Within 0.3 eV of their bottom, the conduction bands have minima at R (one valley, shared by 3 bands), at a point near k = (0.07, 0.07, 0.07) (one valley, in one spin–orbit branch, 0.08 eV higher), at R (one valley, 0.12 eV higher) and at Γ (one valley, shared by 2 bands, 0.16 eV higher). Here k is in the reciprocal axes of the conventional cell. Valleys with a barrier of under 15 meV between them count as one. Where the coupling parts the spins, a valley that is named for a point may lie beside it.", "The undoped values hang on the gap, and the coefficient above all on the assumption that electrons and holes have the same relaxation time. At 300 K the two sets disagree even in its sign, so the bands alone don't settle it. At 300 K they hold only for a perfect crystal, since a real one's defects can outnumber so few carriers. At 300 K the coefficient can be tens of μV/K off, since the sums count no state over 18 kT from the Fermi level.", "The highest power factor is sought among the dopings of 10¹⁷ to 10²¹ per cm³ that give the coefficient the carriers' own sign, and leave the Fermi level within 0.5 eV of the gap. At 600 and 900 K it is still rising at one of those limits. At 300 K its coefficient is under 100 μV/K in size, so the carriers' own conduction of heat would leave a poor thermoelectric.", "The remaining notes are on the crystal's structure and ground state.", "Without spin–orbit coupling, a narrow gap in r²SCAN of a compound of Sb, Te, Hg or Tl can be too wide as well as too narrow."]}, "run_times": {"this_property": ["r²SCAN+SOC single point with band energies, 4 runs (12 atoms, 5×5×5 k-mesh): from 23 s (bands at 15 k-points) to 99 s (bands at 178 k-points) on 16 vCPUs (AMD EPYC), summing to 3.8 min.", "BoltzTraP2, band interpolation and Boltzmann transport (12 atoms, 18 bands, 279 irreducible k-points): 7 s on 4 vCPUs (Intel Xeon).", "BoltzTraP2, band interpolation and search for valleys (12 atoms, 18 bands, 279 irreducible k-points): 6 s on 4 vCPUs (Intel Xeon).", "Together these used 61 vCPU-minutes."]}}